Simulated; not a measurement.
{"formula": "VFe2Ir5", "space_group": "Fmm2", "property": "magnetic ground state among collinear orders", "method": {"name": "r²SCAN", "program": "dft", "known_error": "On metals of V to Ni other than oxides and halides in our tests, it told rightly whether a magnet has a net moment or is an antiferromagnet in 82 of 96, made strong magnets' net moments 14% too large on average, and gave moments to 13 of 22 that have no magnetic order. Its competing phases and elements may have used any of our builds. Put on one zero, their energies agreed within 0.13 meV per atom in nine of ten, but about one magnetic run in fifty ended in another state."}, "notes": ["The moments are spins alone, and a site's is that within a sphere whose radius is about 0.4 of its atom's shortest bond.", "A label such as Ir1 counts that element's sites, in the structure's order.", "The values with spin–orbit coupling rest on a further run, with no atom moved and the spins started along c. All the others leave it out.", "r²SCAN puts the magnetic metals Cr, Fe and Co too low in energy beside many of their compounds, so one that has been made can seem unstable, most of all where that element is among its competing phases.", "Plain r²SCAN's moments in the antiferromagnetic metals that we tested were about right where the measured ones are large, but 1 to 2 μB too high where those are about 2 μB or less. Plain r²SCAN also gives moments, small or large, to many metals that have no magnetic order."], "caution": "Some of these results are doubtful; see the notes after them.", "values": {"magnetic_order": "antiferromagnetic", "kind_of_order_is_decided_in_this_method": true, "net_moment_μB_per_formula_unit": 0.0, "site_moments_μB": {"V": [0.49, -0.49], "Fe": [3.07, -3.07], "Ir1": [0.06, -0.06], "Ir3": [0.08, -0.08]}, "with_spin_orbit": {"sizes_of_spin_moments_μB": {"V": 0.5, "Fe": 3.05}}, "without_it_on_the_same_k_points": {"sizes_of_spin_moments_μB": {"V": 0.5, "Fe": 3.06}}, "list_of_orders": [{"order": "the ground state's order (spins opposed in all of the Fe–Fe pairs at 2.73 Å, none at 4.27 Å and none at 4.64 Å)", "energy_meV_per_magnetic_atom": -132}, {"order": "spins opposed in none of the Fe–Fe pairs at 2.73 Å, none at 4.27 Å and all at 4.64 Å", "energy_meV_per_magnetic_atom": -121}, {"order": "spins opposed in none of the Fe–Fe pairs at 2.73 Å, all at 4.27 Å and all at 4.64 Å", "energy_meV_per_magnetic_atom": -67}, {"order": "spins opposed in all of the Fe–Fe pairs at 2.73 Å, none at 4.27 Å and all at 4.64 Å", "energy_meV_per_magnetic_atom": -65}, {"order": "parallel spins on Fe with V opposed", "energy_meV_per_magnetic_atom": 0}]}, "structure": {"cell": {"a": 5.444, "b": 8.584, "c": 9.286}, "sites": [["V", "4a", 0, 0, 0], ["Fe", "8c", 0, 0.2471, 0.3278], ["Ir", "4a", 0, 0, 0.4992], ["Ir", "8b", 0.25, 0.25, 0.0783], ["Ir", "8d", 0.249, 0, 0.757]], "relaxed_in": "r²SCAN", "starting_structure": "a calculated one from the Alexandria database"}, "ground_state": {"method": "r²SCAN", "program": "dft", "energy_above_hull_meV_per_atom": 107}, "notes_on_the_results": {"notes": ["By their coarse meshes of k-points, the list's energies can be several meV off.", "Spins are opposed in all of the Fe–Fe pairs at 2.72 Å. The spins form alternating (100) layers, 2.7 Å apart.", "This is the lowest state found from 11 collinear starts. The list's distances and energies, per Fe, are from rougher runs with fewer k-points, on the structure relaxed from parallel spins. With the two compared states relaxed and with the full k-points, this state lies 138 meV per Fe below the state whose large Fe spins are parallel. The list leaves out further states, from −51 up."]}}